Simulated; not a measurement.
{"formula": "La2NiZrS5", "space_group": "Cmc2_1", "property": "relaxed structure and formation energy", "method": {"name": "r²SCAN", "program": "dft", "known_error": "On compounds other than oxides and halides in our tests, it missed measured formation enthalpies by 0.06 eV per atom and volumes by 1.6% on average. Its competing phases and elements may have used any of our builds. Put on one zero, their energies agreed within 0.13 meV per atom in nine of ten, but about one magnetic run in fifty ended in another state."}, "notes": ["A learned potential took the relaxation's first steps, and DFT finished it. No distortion of lower symmetry was looked for, except any that an order of spins or orbitals brings, so the crystal may be unstable against one.", "The hull is built from a list of measured and predicted phases of these elements, in the same method. Most of those were relaxed by a learned potential and then loosely by DFT, which in a few left the potential's cell as it was.", "In our tests the cohesive energies of 22 transition metals missed by 0.4 eV per atom on average, and a compound carries its elements' errors in proportion.", "A label such as La1 counts that element's sites, in the structure's order.", "Our list of phases has no other structure of this formula, so none was compared."], "caution": "Some of these results are doubtful; see the notes after them.", "structure": {"cell": {"a": 3.848, "b": 16.507, "c": 11.798}, "sites": [["La", "4a", 0, 0.118, 0], ["La", "4a", 0, 0.1193, 0.3596], ["Ni", "4a", 0, 0.4324, 0.0939], ["Zr", "4a", 0, 0.1774, 0.6802], ["S", "4a", 0, 0.0287, 0.6864], ["S", "4a", 0, 0.3034, 0.3361], ["S", "4a", 0, 0.3064, 0.0305], ["S", "4a", 0, 0.3415, 0.6802], ["S", "4a", 0, 0.5001, 0.9298]], "relaxed_in": "r²SCAN", "before_relaxation": {"source": "a calculated one from the Alexandria database", "space_group": "Cmc2_1", "cell": {"a": 3.849, "b": 16.524, "c": 11.785}, "sites": [["La", "4a", 0, 0.1166, 0], ["La", "4a", 0, 0.1204, 0.3596], ["Ni", "4a", 0, 0.4335, 0.092], ["Zr", "4a", 0, 0.1778, 0.6801], ["S", "4a", 0, 0.0278, 0.6857], ["S", "4a", 0, 0.3039, 0.3367], ["S", "4a", 0, 0.3058, 0.0291], ["S", "4a", 0, 0.3419, 0.6797], ["S", "4a", 0, 0.4999, 0.9258]]}}, "values": {"formation_energy_eV_per_atom": -2.004, "energy_above_hull_meV_per_atom": 38, "cohesive_energy_eV_per_atom": 5.67, "band_gap_eV": 0.0, "states_at_fermi_level_per_eV_per_atom": 0.06, "unenhanced_sommerfeld_coefficient_mJ_per_K2_per_mol_of_atoms": 0.13, "density_g_per_cm3": 5.21, "volume_Å3_per_atom": 20.82, "magnetic_order": "none", "dimensions_of_bonding": 3, "is_polar": true, "nearest_neighbours_Å": {"Ni–S": 2.21, "Zr–S": 2.46, "La–S": 2.86}, "neighbours": {"La1 and La2": "8 S at 2.86 to 3.27 Å [more S from 3.98 Å]", "Ni": "4 S (1 at 2.21, 1 at 2.23 and 2 at 2.30 Å) and 2 Zr at 2.83 Å [NiS₄ tetrahedron, angles 100 to 115°]", "Zr": "6 S at 2.46 to 2.71 Å and 2 Ni at 2.83 Å [ZrS₆ octahedron, uneven bonds, angles 83 to 97°]", "S1": "2 Ni at 2.30 Å, 1 Zr at 2.46 Å and 2 La at 3.19 and 3.27 Å", "S2": "2 Zr at 2.68 Å (92° apart) and 3 La (2 at 3.02 and 1 at 3.05 Å)", "S3": "1 Ni at 2.21 Å, 2 Zr at 2.63 Å and 3 La (2 at 3.04 and 1 at 3.13 Å)", "S4": "1 Zr at 2.71 Å and 4 La (2 at 2.93 and 2 at 2.94 Å)", "S5": "1 Ni at 2.23 Å and 4 La (2 at 2.86 and 2 at 2.88 Å)"}, "shortest_distances_of_other_pairs_Å": {"La–Ni": 3.47, "La–La": 3.85, "Ni–Ni": 3.85, "Zr–Zr": 3.85, "La–Zr": 3.9}, "lowest_mixture_of_other_formulas": [{"formula": "La2ZrS5", "space_group": "Pnma", "share_of_atoms": 0.889, "formation_energy_eV_per_atom": -2.297, "structure_is_from": "the Materials Project"}, {"formula": "Ni", "share_of_atoms": 0.111}], "energy_above_that_mixture_meV_per_atom": 38}, "notes_on_the_results": {"notes": ["The states at the Fermi level are averaged over about 0.1 eV. Its bands overlap so little that this average may be what gives it most of them, so they and the Sommerfeld coefficient are only rough.", "Through its 8 S, La1 shares faces with 3 La, edges with 3 La, 2 Ni and 3 Zr, and corners with 4 La, 1 Ni and 3 Zr. Through its 8 S, La2 shares faces with 3 La, edges with 3 La, 2 Ni and 3 Zr, and corners with 4 La, 2 Ni and 3 Zr. Through its 4 S, Ni shares edges with 4 La and 2 Zr, and corners with 3 La and 2 Ni (Ni–S–Ni 113°). Through its 6 S, Zr shares edges with 6 La, 2 Ni and 2 Zr, and corners with 6 La.", "The formation energy is relative to double hcp La, ferromagnetic fcc Ni, ω-Zr (lower in r²SCAN than its usual form) and orthorhombic S₈.", "No lower state came from starting with parallel or opposed spins.", "It has no gap, as the valence and conduction bands overlap, by at least 0.03 eV.", "Its bands, in r²SCAN, touch or overlap only slightly, and that functional can close a real gap."]}, "run_times": {"relaxation_and_ground_state": ["The learned potential PET-OMat, first guess at the structure, which DFT may not use (18 atoms): 8 s on 4 vCPUs (AMD EPYC).", "r²SCAN single point, 2 runs (18 atoms): 21 s (120 k-points, light settings) and 30 s (24 k-points, spin-polarised) on 4 vCPUs (AMD EPYC).", "r²SCAN single point, 10 runs: from 12 s (18 atoms, 144 k-points, light settings) to 75 s (36 atoms, 72 k-points, spin-polarised, light settings) on 16 vCPUs (AMD EPYC), summing to 5.5 min.", "r²SCAN relaxation, 2 runs (18 atoms): 13 s (81 k-points, 6 steps) and 19 s (120 k-points, 5 steps) on 16 vCPUs (AMD EPYC).", "r²SCAN single point with band energies, 4 runs (18 atoms, 120 k-points): from 16 s (bands at 30 k-points) to 55 s (bands at 363 k-points) on 16 vCPUs (AMD EPYC), summing to 2.0 min.", "Together these used 2.2 vCPU-hours."]}}